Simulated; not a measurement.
{"formula": "Ag2In2GeO6", "space_group": "C2/m", "property": "refractive index and optical absorption", "method": {"name": "r²SCAN by independent particles, moved to HSE06's gap, without excitons, local fields, phonons or spin–orbit coupling", "program": "dft", "known_error": "In our tests on 54 crystals with direct gaps over 1.2 eV, it missed the refractive index measured below the gap by 3% on average, while Abbe numbers were about a quarter too high, and absorption near the edge was often only half the measured."}, "notes": ["The onsets share the error of HSE06's gap. In our tests on 80 compounds of Cu or Ag, HSE06 missed the measured gap by 0.35 eV on average, and was usually too narrow.", "The remaining notes are on the crystal's structure and ground state.", "r²SCAN puts Cu's and Ag's filled d levels too high, so such a compound's gap is typically 0.8 to 1.5 eV too narrow, and can close."], "values": {"refractive_index_at_long_wavelengths": 1.98, "electronic_permittivity": 3.93, "refractive_index_at_589_nm": 2.04, "refractive_index_at_589_nm_by_polarisation": {"at 17° from c": 2.01, "at 10° from a": 2.04, "along b": 2.06}, "birefringence_at_long_wavelengths": 0.046, "birefringence_at_589_nm": 0.05, "abbe_number": null, "onset_of_direct_absorption_at_1_per_μm_eV": 3.45, "onset_above_band_gap_eV": 1.51, "onset_of_direct_absorption_at_10_per_μm_eV": 4.55, "direct_absorption_at_589_nm_per_μm": 0, "efficiency_of_an_ideal_solar_cell_0.5_μm_thick_by_direct_absorption_percent": 1.2}, "structure": {"cell": {"a": 5.431, "b": 9.468, "c": 6.268, "beta": 96.61}, "sites": [["Ag", "4g", 0, 0.1563, 0], ["In", "4h", 0, 0.3368, 0.5], ["Ge", "2c", 0, 0, 0.5], ["O", "4i", 0.3133, 0, 0.659], ["O", "8j", 0.123, 0.1524, 0.3308]], "relaxed_in": "r²SCAN", "starting_structure": "a calculated one from the Alexandria database"}, "ground_state": {"method": "r²SCAN", "program": "dft", "energy_above_hull_meV_per_atom": 70, "magnetic_order": "none"}, "notes_on_the_results": {"notes": ["Every transition is moved up by 0.97 eV, which makes the least direct gap 2.06 eV, as in HSE06. The band gap in HSE06 is 1.94 eV, and without phonons nothing is absorbed between the two.", "The transition across r²SCAN's least direct gap, at Γ, is forbidden or nearly so: its Kane energy 2|p|²/m is under 0.01 eV. The first transition at that point whose mean Kane energy is 1 eV or more lies 2.19 eV higher.", "Direct absorption that is under 1 per μm, but can still matter in a thick piece, begins at the least direct gap of 2.06 eV.", "Some polarisation reaches 1 per μm at 3.31 eV, and at 3.74 eV all of them do, a spread of 0.43 eV. The first polarisation lies at 35° from a and the last at 46° from c, 85° apart.", "Up to 9 eV, the mean ε₂, smoothed by 0.1 eV, has a peak of 4.8 at 6.5 eV.", "The mean index rises by 0.0449 from 656 to 486 nm, for an Abbe number of 23.1, which doesn't count, since the crystal absorbs at or near those wavelengths.", "Sunlight (AM1.5G) offers 16.0 mA/cm² above the band gap of 1.94 eV, of which a film 500 nm thick on a mirror, with no reflection at its front, absorbs 0.8 by direct transitions. With only the radiative loss of a perfect absorber with that gap, a film's efficiency would be 1.2%."]}, "run_times": {"this_property": ["HSE06 single point with band energies (11 atoms, 90 k-points, bands at 3 k-points): 30 s on 16 vCPUs (AMD EPYC).", "r²SCAN single point with independent-particle optics, 2 runs (11 atoms, 245 k-points): 23 s (1 k-point for the optics, 15 empty bands) and 7.8 min (35 empty bands, k·p interpolation between the k-points) on 4 vCPUs (AMD EPYC).", "Together these used 41 vCPU-minutes."]}}